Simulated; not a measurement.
{"formula": "HfCoAl4", "space_group": "Pmma", "property": "relaxed structure and formation energy", "method": {"name": "r²SCAN", "program": "dft", "known_error": "On magnetic metals in our tests, it missed measured formation enthalpies by 0.08 eV per atom and volumes by 2% on average. Its competing phases and elements may have used any of our builds. Put on one zero, their energies agreed within 0.13 meV per atom in nine of ten, but about one magnetic run in fifty ended in another state."}, "notes": ["A learned potential took the relaxation's first steps, and DFT finished it. No distortion of lower symmetry was looked for, except any that an order of spins or orbitals brings, so the crystal may be unstable against one.", "The values with spin–orbit coupling rest on a further run, with no atom moved and the spins started along c. All the others leave it out.", "The hull is built from a list of measured and predicted phases of these elements, in the same method. Most of those were relaxed by a learned potential and then loosely by DFT, which in a few left the potential's cell as it was.", "In our tests the cohesive energies of 22 transition metals missed by 0.4 eV per atom on average, and a compound carries its elements' errors in proportion.", "The states at the Fermi level are averaged over about 0.1 eV.", "A label such as Al1 counts that element's sites, in the structure's order.", "The formation energy is relative to hcp Hf, ferromagnetic fcc Co (lower in r²SCAN than its usual form) and fcc Al.", "Our list of phases has no other structure of this formula, so none was compared.", "r²SCAN puts the magnetic metals Cr, Fe and Co too low in energy beside many of their compounds, so one that has been made can seem unstable, most of all where that element is among its competing phases. In our tests, the formation energies of CoSb, Co₂P, Zr₂Co, HfCo₂, FeGe, FeSi and Cr₃Si lay about 0.1 to 0.2 eV per atom above measured ones, but those of Pt's alloys with Cr or Fe (CrPt₃, FePt, FePt₃ and Fe₃Pt) lay about as far below."], "caution": "Some of these results are doubtful; see the notes after them.", "values": {"formation_energy_eV_per_atom": -0.35, "energy_above_hull_meV_per_atom": 124, "cohesive_energy_eV_per_atom": 4.59, "band_gap_eV": 0.0, "states_at_fermi_level_per_eV_per_atom": 0.57, "unenhanced_sommerfeld_coefficient_mJ_per_K2_per_mol_of_atoms": 1.34, "density_g_per_cm3": 6.17, "volume_Å3_per_atom": 15.5, "magnetic_order": "ferromagnetic", "kind_of_order_is_decided_in_this_method": true, "net_moment_μB_per_formula_unit": 0.51, "formation_energy_with_spin_orbit_eV_per_atom": -0.349, "band_gap_with_spin_orbit_eV": 0.0, "states_at_fermi_level_with_spin_orbit_per_eV_per_atom": 0.58, "dimensions_of_bonding": 3, "is_polar": false, "nearest_neighbours_Å": {"Co–Al": 2.28, "Hf–Co": 2.67}, "neighbours": {"Hf": "1 Co at 2.67 Å and 12 Al at 2.91 to 3.12 Å", "Co": "8 Al (2 at 2.28, 4 at 2.47 and 2 at 2.52 Å) and 1 Hf at 2.67 Å", "Al1": "2 Co at 2.28 Å (180° apart), 8 Al (4 at 2.70 and 4 at 2.85 Å) and 2 Hf at 3.12 Å [cuboctahedron]", "Al2": "2 Co at 2.52 Å, 8 Al (4 at 2.70, 2 at 2.73 and 2 at 2.92 Å) and 2 Hf at 2.91 Å [distorted cuboctahedron]", "Al3": "2 Co at 2.47 Å, 6 Al at 2.59 to 2.92 Å and 4 Hf (2 at 3.06 and 2 at 3.08 Å)"}, "shortest_distances_of_other_pairs_Å": {"Hf–Hf": 3.85, "Co–Co": 3.85}, "lowest_mixture_of_other_formulas": [{"formula": "HfAl2", "space_group": "P6_3/mmc", "share_of_atoms": 0.5, "formation_energy_eV_per_atom": -0.512, "structure_is_from": "the Materials Project"}, {"formula": "Co2Al5", "space_group": "P6_3/mmc", "share_of_atoms": 0.389, "formation_energy_eV_per_atom": -0.408, "structure_is_from": "the Materials Project"}, {"formula": "CoAl", "space_group": "Pm-3m", "share_of_atoms": 0.111, "formation_energy_eV_per_atom": -0.537, "structure_is_from": "the Materials Project"}], "energy_above_that_mixture_meV_per_atom": 124}, "structure": {"cell": {"a": 7.461, "b": 3.848, "c": 6.478}, "sites": [["Hf", "2e", 0.25, 0, 0.3857], ["Co", "2e", 0.25, 0, 0.7973], ["Al", "2a", 0, 0, 0], ["Al", "2f", 0.25, 0.5, 0.0485], ["Al", "4j", 0.0656, 0.5, 0.6849]], "relaxed_in": "r²SCAN", "before_relaxation": {"source": "a calculated one from the Alexandria database", "space_group": "Pmma", "cell": {"a": 7.511, "b": 3.873, "c": 6.515}, "sites": [["Hf", "2e", 0.25, 0, 0.3844], ["Co", "2e", 0.25, 0, 0.7945], ["Al", "2a", 0, 0, 0], ["Al", "2f", 0.25, 0.5, 0.0492], ["Al", "4j", 0.0643, 0.5, 0.6843]]}}, "notes_on_the_results": {"notes": ["DFT often gives a metal weak moments that the real one lacks, so this one's may not be real."]}, "run_times": {"relaxation_and_ground_state": ["The learned potential PET-OMat, first guess at the structure, which DFT may not use (12 atoms): 7 s on 4 vCPUs (Intel Xeon).", "r²SCAN single point, 11 runs (12 atoms): from 13 s (54 k-points, spin-polarised) to 1.7 min (168 k-points, spin-polarised, light settings) on 4 vCPUs (Intel Xeon), summing to 6.6 min.", "r²SCAN single point, 11 runs (spin-polarised): from 7 s (24 atoms, 96 k-points, light settings) to 29 s (24 atoms, 100 k-points, light settings) on 16 vCPUs, summing to 2.8 min.", "r²SCAN relaxation, 2 runs (12 atoms, 224 k-points, spin-polarised, 6 steps): 18 to 31 s each on 16 vCPUs.", "r²SCAN single point with band energies (12 atoms, 480 k-points, bands at 220 k-points, spin-polarised): 17 s on 16 vCPUs (AMD EPYC).", "r²SCAN single point with density of states (12 atoms, 108 k-points, 864-point k-mesh for the density of states, spin-polarised): 9 s on 16 vCPUs (AMD EPYC).", "r²SCAN+SOC single point with density of states (12 atoms, 108 k-points, 864-point k-mesh for the density of states): 23 s on 16 vCPUs (AMD EPYC).", "Together these used 98 vCPU-minutes."]}}